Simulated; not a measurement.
{"formula": "MnFe3Si4", "space_group": "R3", "property": "surface energy and work function", "of": {"face": "(0 1 -1 2)", "terminations": ["half a plane of Si, with Si at 0.43 Å and FeSi at 1.03 Å beneath it as cut", "half a plane of Si, with FeSi at 0.54 Å beneath it as cut"]}, "method": {"name": "r²SCAN on a slab", "program": "dft", "known_error": "In our r²SCAN tests on four faces of Fe and Ni, work functions were 0.25 to 1.0 eV too low, and Fe's mean surface energy matched measurement; other magnets' are untested."}, "notes": ["The slab was started in the crystal's magnetic order, and no other was tried at the face.", "The surface stress is rough: in our test on one face of a metal, it went from 0.8 to 1.9 N/m with the mesh and the thickness.", "The moments are sizes, for each element's outermost atoms, however deep those lie. Each is within a sphere whose radius is about 0.4 of its atom's shortest bond, so a change in that bond at the face changes the value by that alone.", "The cut leaves half of one plane on each side, and a face that ends in a whole plane can have very different values.", "The cut breaks 28.5 Fe–Si (2.25 to 2.49 Å), 8.9 Mn–Si (2.35 to 2.50 Å), 7.1 Fe–Fe (2.74 Å) and 7.1 Mn–Fe (2.71 to 2.72 Å) bonds per nm², for the two new faces together.", "The slab's two sides differ, so its energy and stress are their means, and any pair of numbers is in the order of the terminations.", "The slab is bare and stoichiometric. A learned potential (PET-OMat) chose its cut and starting positions, from which r²SCAN relaxed it, with its middle held. A reconstruction may have been missed, and no other thickness was tried.", "The remaining notes are on the crystal's structure and ground state.", "r²SCAN puts the magnetic metals Cr, Fe and Co too low in energy beside many of their compounds, so one that has been made can seem unstable, most of all where that element is among its competing phases.", "r²SCAN can give a metal moments that are too large, or that the real one lacks, and can choose the wrong order."], "structure": {"cell": {"a": 6.284, "c": 7.803}, "sites": [["Mn", "3a", 0, 0, 0], ["Fe", "9b", 0.0187, 0.7545, 0.4806], ["Si", "3a", 0, 0, 0.6993], ["Si", "9b", 0.1018, 0.4007, 0.9157]], "relaxed_in": "r²SCAN", "starting_structure": "a calculated one from the Open Quantum Materials Database", "slab": {"atoms": 64, "thickness_A": 12.7, "surface_cell": {"a": 4.46, "b": 12.57, "gamma": 90.0}}}, "values": {"mean_surface_energy_J_per_m2": 1.99, "work_function_eV": [4.73, 4.62], "mean_tensile_surface_stress_averaged_over_directions_N_per_m": 1.1, "outer_atoms_move_out_from_slab_middle_A": [{"Si": -0.22}, {"Si": 0.08}], "moment_within_spheres_of_topmost_atoms_μB": [{"Fe": {"least": 1.49, "greatest": 2.45}, "Mn": 2.93}, {"Fe": {"least": 1.88, "greatest": 2.72}, "Mn": 2.86}], "their_moment_within_spheres_in_the_crystal_μB": [{"Fe": 1.18, "Mn": 2.23}, {"Fe": 1.18, "Mn": 2.23}]}, "ground_state": {"method": "r²SCAN", "program": "dft", "energy_above_hull_meV_per_atom": 24, "magnetic_order": "ferromagnetic"}, "notes_on_the_results": {"notes": ["Another cut of this face gives 1.91 J/m², as the mean of its two sides."]}, "run_times": {"this_property": ["The learned potential PET-OMat, first guess at the structure, which DFT may not use (8 atoms): 9 s on 4 vCPUs (AMD EPYC).", "The learned potential PET-OMat, screening and relaxations of candidate slabs, 3 runs (at most 96 atoms): from 81 s (1 face) to 3.0 min (13 faces) on 16 vCPUs, summing to 5.8 min.", "r²SCAN relaxation in a fixed cell, 5 runs (spin-polarised, cell with vacuum): from 2.2 min (24 atoms, 81 k-points, 6 steps) to 8.3 min (64 atoms, 25 k-points, 9 steps) on 16 vCPUs (AMD EPYC), summing to 23 min.", "r²SCAN relaxation in a fixed cell (32 atoms, 54 k-points, spin-polarised, cell with vacuum, 6 steps): 10 s on one H100 GPU.", "r²SCAN single point, 3 runs (spin-polarised): from 6 s (8 atoms, 2,457 k-points) to 12 s (32 atoms, 117 k-points, cell with vacuum) on one H100 GPU, summing to 27 s.", "r²SCAN single point, 8 runs (spin-polarised): from 85 s (8 atoms, 2,457 k-points) to 8.7 min (64 atoms, 56 k-points, cell with vacuum) on 16 vCPUs, summing to 33 min.", "Together these used 17 vCPU-hours and 37 s of an H100.", "These runs were for 6 cuts of its faces together."]}}